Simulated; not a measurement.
{"formula": "Rb2ClF6", "space_group": "I4/mmm", "property": "magnetocrystalline anisotropy and orbital moments", "method": {"name": "r²SCAN with spin–orbit coupling, by second variation with a local stand-in for r²SCAN's exchange–correlation kernel in the spins' response", "program": "dft", "known_error": "Our tests hardly cover such a crystal, and so don't give its error."}, "notes": ["These values belong to the calculated collinear order, which may well not be the real one, and another order would have others.", "Orbital moments are means over a site's atoms, within atomic spheres, in second variation, and positive where parallel to the atom's spin.", "The finest k-mesh has 256 points, with 174 empty bands and a smearing of 0.05 eV.", "The anisotropy is for 0 K, and includes the dipolar energy. We haven't tested the orbital moments against measurements.", "The remaining notes are on the crystal's structure and ground state.", "r²SCAN can choose the wrong magnetic order, or give one to a crystal that really has none."], "caution": "Some of these results are doubtful; see the notes after them.", "structure": {"cell": {"a": 5.73, "c": 9.629}, "sites": [["Rb", "4d", 0, 0.5, 0.25], ["Cl", "2a", 0, 0, 0], ["F", "4e", 0, 0, 0.242], ["F", "8h", 0.2212, 0.2212, 0]], "relaxed_in": "r²SCAN", "starting_structure": "a calculated one from the Alexandria database"}, "values": {"anisotropy_constant_MJ_per_m3": 0.015, "anisotropy_energy_meV_per_magnetic_atom": 0.005, "easy_axis": "c", "direction_is_clear_of_the_known_error": false, "orbital_moments_μB": {"spins along c": {"Cl": 0.0, "F1": 0.0}, "spins along a": {"Cl": -0.003, "F1": 0.004}}}, "ground_state": {"method": "r²SCAN", "program": "dft", "energy_above_hull_meV_per_atom": 32, "magnetic_order": "antiferromagnetic", "kind_of_order_is_decided_in_this_method": false}, "notes_on_the_results": {"notes": ["In the calculated order, spins are parallel out to 2.33 Å, and opposed in all of the F1–F1 pairs at 4.05 Å and in none at 4.66 Å. An element's sites are numbered as they come in the structure. The real crystal's pattern can be another.", "These values may be far off, even in sign, since it is an insulator in which Cl's moment isn't that of a d shell.", "Spin–orbit coupling is added to the collinear state by second variation. In r²SCAN the spin moments within atomic spheres are Cl ±0.23, F1 ±0.29 μB. The magnetic atoms are taken to be those of Cl and F1. Without spin–orbit coupling, and on a rough k-mesh, the gap is about 1.3 eV.", "The easy axis comes out as c. Spins at right angles to it, along a, cost 0.0050 meV per magnetic atom more, so K = 0.0152 MJ/m³. K is less than semilocal functionals usually miss by in an insulator, so which direction is easier isn't settled.", "In meV per magnetic atom, the energy along a less that along c is made of +0.0043 from spin–orbit coupling in second variation and +0.0007 from the dipolar fields of every atom's moment, an anion's too (without a sample's shape). Half the change in each element's spin–orbit energy is Rb −0.0001, Cl +0.0017, F +0.0027. That splits what two elements cause together equally between them, and would add up to the first part if second order were exact.", "The remaining notes are on the crystal's structure and ground state.", "The magnetic order is undecided, since the lowest states are too close to rank with confidence.", "The gap depends on the order: in r²SCAN and on the same k-points, another state, with a net moment of 1.0 μB per formula unit, has a gap that is 0.19 eV narrower.", "Where a spin is spread over several atoms, as here, the gap in r²SCAN was typically about half of HSE06's in our tests."]}, "run_times": {"this_property": ["r²SCAN single point with force-theorem magnetic anisotropy (18 atoms, 32 k-points, spin-polarised): 1.9 min on 4 vCPUs (Intel Xeon).", "r²SCAN single point with force-theorem magnetic anisotropy (18 atoms, 32 k-points, 256-point k-mesh for the non-self-consistent bands, spin-polarised): 24 s on 16 vCPUs (AMD EPYC).", "pymatgen, Ewald sums of magnetic dipoles: 1 s on 4 vCPUs (Intel Xeon).", "Together these used 14 vCPU-minutes."]}}